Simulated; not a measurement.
{"film": "NiSi", "face": "NiSi(010)", "precursor": "Ni(iPr-dad)2", "co_reactants": ["SiH2I2"], "abbreviations": {"iPr-dad": "1,4-diisopropyl-1,4-diazabutadiene, C8H16N2"}, "about": "A calculated cycle of thermal atomic layer deposition (ALD), in growth on one face of the film itself, so it says nothing of nucleation on another material. Its values are calculated, and use a measurement only where they say so. The precursor and the process may never have been tried, and volatility wasn't calculated. * marks an adsorbed species, (g) a gas and (s) a solid. Formulas show which atoms are joined, and no multiple bonds.", "caveat": "In rev-vdW-DF2's tests of this slab with Cl, CO and an adatom, a finer k-mesh than the energies' moved an energy of adsorption by up to 0.01 eV (0.9%), a wider cell (where the site was the same) by 0.05 eV (3.9%), and more held layers by 0.03 eV (2.3%), where the percentages are of those energies' mean size. Large adsorbates in the wide cell also shift the top atoms sideways, by up to 0.5 Å, which those tests don't cover. ", "series": ["Thermal ALD on NiSi(010) with SiH2I2, in which the metal's precursor changes", "Thermal ALD on NiSi(010) from Ni(iPr-dad)2, in which the co-reactant changes", "Thermal ALD from Ni(iPr-dad)2 and SiH2I2, in which the film or its face changes"], "conditions": "Ni(iPr-dad)2 at 10 Pa for 2 s, then SiH2I2 at 100 Pa for 10 s, each followed by 5 s in vacuum.", "method": {"slab": "The slab was cut from the crystal at rev-vdW-DF2's lattice (a = 5.156, b = 3.364, c = 5.600 Å), and is 6.7 Å thick, with its lowest 40% of atoms held and Ni and Si outermost. In rev-vdW-DF2 its surface energy is 16% above that of the lowest face that was tried, (111), at chemical potentials midway between those of the film's equilibria with its two neighbouring solids.", "dft": "Plane-wave PAW DFT in our DFT code. Each adsorbed fragment and each step was calculated alone on a slab about 11 to 14 Å wide. Learned potentials proposed poses and paths, and rev-vdW-DF2 gave the structures and the adsorbates' harmonic vibrations. r²SCAN+rVV10, optB88-vdW and RPBE are single points on those. optB88-vdW is close kin to rev-vdW-DF2, so their agreement shows little. RPBE has no dispersion, and can leave a molecule unbound on those structures, which acts as a false barrier to its landing, so its kinetics means little for bulky precursors.", "network": "The steps were listed by rule: the loss of each ligand, the scissions of small fragments, chosen transfers of H and of ligands, and the ways to volatile products. A step outside that list may be faster. A metal complex or silane that any of our cycles doses is taken only in the pose in which it lands, even where a step makes it on the face. Some have a form that is lower by 0.2 to about 2 eV, so such a step can be far too slow. A larger ligand breaks down only by the one or two routes that a rough search with the learned potential PET-MAD found easiest, and takes H in one order. That choice matters: for one Ru precursor, adding other cycles' carbon fragments cut the growth 7 to 600 times, and the precursor's own deposition thousands of times.", "rates": "Harmonic transition-state theory, on the adsorbates' own modes less a saddle's lowest, with those under 50 cm⁻¹ raised to that, and ideal gases with their full entropy. There's no tunnelling, and equivalent paths count once. Diffusion and a molecule's landing in its adsorbed state are assumed to have no barrier. An atom joins or leaves a solid, with no barrier, as a bare adatom. On a flat face a lone one usually lies well above the solid, so the last ligand may leave more easily at a real step or island. A metal atom can also do so with one of the face's O, as at a kink, and in a further run with one halogen. Either can give etching, which may or may not be real. Where DFT's layers of a compound film's own elements, or of Al or Zn, gather into islands, atoms also pass straight between those and the solids, which can speed etching as well as growth, though a step's values are a lone adatom's. Other atoms first have to leave theirs.", "simulation": "Our own mean-field rate equations, with 15 sites a nm² and nothing fitted to measurements, ran from the clean face for up to 100 cycles. Residues can go on building up for thousands, so even a growth that isn't marked as still changing may later fall, or stop. By-products never return, one with a metal, Si or B but no C or H leaves no faster than its vapour pressure in that functional allows (where it isn't also a reactant, and the calculated solids and 100 Pa of O2 can make it up; RPBE's is often many powers of ten above the others', and can give false etching), and the face keeps its structure. In a cycle, residues stay on top and block the face, and a solid that their chemical potentials favour is only noted. The precursor was also run by itself, on the steps that all its cycles on this face share, and once more with its metal's carbides, nitrides, oxides and phosphides free to grow and one atomic layer of the film within reach. Any carbon of its own can also become graphite, with no barrier, in a third such run, and in no other. In those three its own O, and its N except on a nitride, are crowded as its other fragments are. No other solid has a surface of its own, so the model can miss the growth of an oxide that ends a real window. The cycles ended sooner only where they repeated exactly, or were very slow to integrate. Any others are marked as still changing if their deposit varied by over 5% plus 0.005 atoms a nm² in the last 30, unless they swing. A swing's mean can depend on the time steps. The metal and each calculated compound of the film's two elements can grow, with no barrier to nucleation or to mixing, though a bare metal atom reaches a compound only through its pure solid, and one atomic layer of the earlier film can react in each cycle, or in the whole of a reactant's run by itself. Many windows rest on that depth. Si or B that nothing takes up stays adsorbed, so its dose limits itself by assumption. Bare foreign adatoms that are under 1e-20 a site name no solid, unless the face also holds islands of them, or bare carbon chains.", "crowding": "A fragment's binding weakens as in DFT's layers of it, or of one with the same two or more atoms other than H, and steeply beyond the densest, which a small cell can make too sharp for a large ligand. Any other, and NH3, is raised by the layer's spreading pressure times its van der Waals footprint, and if it's volatile by at most its binding. Any attraction in DFT's layers is left out, unless single atoms gather into islands. A gas with a calculated vapour pressure counts as volatile above 1e-4 Pa, a sharp switch that can itself start or stop the growth. Only this cycle's own layers lend their curves, so another cycle on this face may crowd the same fragment differently. A molecule that may lie on top of the layer takes almost no room, so one that evaporates slowly can pile up past a layer. A metal complex's saddle is raised as its reactants are, and any other by the mean of its two sides. There are no hydrogen bonds between unlike species, so NH3 and H2O are hindered too much. In 5678 of our rev-vdW-DF2 calculations of a fragment or a saddle in a layer of another, made after this rule was chosen, the mean rise was 0.52 eV, and 0.80 eV by this rule, whose mean error was 0.50 eV (77% of the rises' mean size). 40% of those layers were of O, CO, Cl or F, and 75% on pure metals. A full layer can jam, since a step's products need their whole size in it, which can give a false lack of growth. Growth can be very sensitive to those sizes: making one residue 7% smaller cut one cycle's a hundredfold, and giving fragments that differ only in H their own sizes, in place of one, moved some onsets by over 200 K, in several functionals alike. The model also assumes that H crowds only H, that bare metal atoms crowd only each other, that a co-reactant's own O, N, halogen, Si, B, Al or Zn species crowd only each other (but for O beside a halide or oxide precursor), and that all the rest crowd each other. In DFT's layers those groups do crowd each other. The assumption stands in for a real layer's defects and for reactions on top of it, so the groups' amounts can add up to more than a real face holds. One further run has a single group. Where a layer was calculated in two cells, and its lone fragment binds more strongly in the wider one than in the narrower, that gain is left out, as is any smaller repulsion."}, "checks_against_measurements": ["This model missed our pass mark against published processes (70% of each outcome right, and temperatures within 50 K, better than guessing their median and 75% in order). So did an earlier version, whose cases guided its changes. It ran at its own doses, on flat faces, and is fitted to no case, but wasn't built blind to any. Growth counted, self-limited or not, at any temperature that the paper tried, unless one foreign solid stayed favoured. The figures are rev-vdW-DF2's. Its new cases are too few for a pass. Of 6 processes that grew the metal, it grew it in 3, but all of those are just old cases with one more dose. In 6 that grew an oxide or a nitride, it grew no metal, but nothing else either. For 7 precursors, its temperatures of decomposition were a mean 219 K from the published ones (42% of the absolute temperature; +162 K with its sign), or 120 K (23%; +40 K) if their carbon can become graphite, against 85 K for guessing their median. Many of the published ones are only upper bounds, and one is disputed. On the old cases, which are no test of the changes, it grew the metal in 19 of the 24 that did (RPBE in 4, and rev-vdW-DF2 in 2 if every adsorbate crowds every other), and wrongly in 3 of the 11 that didn't. It was off by 78 K (16%; +58 K) in 18 lowest reported temperatures of growth, against 47 K for guessing, and by 267 K (50%; +255 K) in 8 of decomposition, or 126 K (24%; +37 K) with graphite, against 86 K. Temperatures outside 50 to 650 °C count as those ends, and without graphite 9 of the 15 precursors didn't decompose below 650 °C. Most of the processes that grew the metal burn the ligands of Ru, Rh or Ir, and none confirms the model's growth from a chloride, or of a silicide or an aluminide.", "The model also missed our pass mark on published processes for Co, Cu, Ni, Pt, W and four nitrides, with no silicide or aluminide among them. They were listed beforehand, but the model was then changed after runs on closely related cycles, and a few weren't calculated. In rev-vdW-DF2 it grew the metal in 13 of 15 that did (7 if every adsorbate crowds every other, and 4 in RPBE), though two of those were only a Cu precursor's own decomposition. The count stayed at 13 until more of nitrogen's steps were added, which made it 14, but that came after these results had been seen, so the gain is no test. It grew the metal in just 2 of 12 more that had been set aside as poorer tests. It grew a conducting nitride in 2 of 10 that did, and only from 450 °C. Of 28 that gave an oxide, another nitride or nothing, it wrongly grew the conductor in 11 (4 with that crowding), and nothing in 14. With O₂ or O₃ as the only co-reactant, all 12 processes of Co, Cu, Ni and W really gave oxides, but it gave the metal in 7. It was off by a mean 122 K (23% of the absolute temperature; +89 K with its sign) in 11 lowest reported temperatures of growth, most of all on the nitrides, against 79 K for guessing their median. In 11 temperatures of decomposition, many only bounds and none on Cu or Ni, it was off by 264 K (51%; +264 K), or 135 K (26%; +84 K) with graphite, against 66 K. Those figures count as 650 °C the 2 that didn't grow below that, and the 7 that didn't decompose (1 with graphite).", "Against the tabulated enthalpies of 26 whole reactions of 12 precursors (halides, carbonyls and RuO₄), for each molecule of precursor, the mean absolute error was 1.57 eV (47% of the mean size) in rev-vdW-DF2, 1.59 (47%) in r²SCAN+rVV10, 1.94 (57%) in optB88-vdW and 1.76 (52%) in RPBE. Every one was too far uphill in every method, so the methods' spread doesn't show this error. VASP repeated three of them in all but RPBE, and was a further 0.05 to 0.36 eV uphill (2% to 13% of the error). In rev-vdW-DF2, 93 differences between them of over 0.3 eV (5.1 on average) were 15% off, and 95% had the right sign. So rev-vdW-DF2 missed our pass mark (0.5 eV and 15%). For 3 that burn two precursors' ligands, the mean absolute error was 5.53 eV (8.9% of the mean size) in rev-vdW-DF2, 4.46 (7.1%) in r²SCAN+rVV10, 5.67 (9.1%) in optB88-vdW and 4.88 (7.8%) in RPBE. So rev-vdW-DF2 missed our pass mark (the same).", "Against 15 barriers of small molecules on Ru, Rh, Ir and NiAl, derived from measurements (three are those of functionals that match molecular beams, one of them RPBE), the mean absolute error was 0.41 eV (46% of the mean size) in rev-vdW-DF2, 0.50 (55%) in r²SCAN+rVV10, 0.35 (39%) in optB88-vdW and 0.16 (18%) in RPBE. On average rev-vdW-DF2 put the 7 from the gas 0.56 eV (77%) too low, the 5 splittings on the surface 0.29 eV (31%) too low and the 3 recombinations 0.28 eV (22%) too high. In rev-vdW-DF2, 29 differences between them of over 0.2 eV (0.87 on average) were 58% off, and 86% had the right sign. So rev-vdW-DF2 missed our pass mark (0.2 eV and 25%, with differences under 50% off and 85% right in sign). RPBE met it. Trends between faces are barely tested. No measured case had a halogen, a precursor or a large ligand, or was on Mo or a silicide.", "Against 9 binding energies of H, O and small molecules on Ru, Rh and Ir, derived from measurements, the mean absolute error was 0.33 eV (29% of the mean size) in rev-vdW-DF2, 0.49 (43%) in r²SCAN+rVV10, 0.33 (29%) in optB88-vdW and 0.29 (25%) in RPBE. In rev-vdW-DF2, all of them were too strong. RPBE's error is mostly that of NH₃ and two alkanes, which it binds too weakly or not at all. In rev-vdW-DF2, 7 differences between them of over 0.2 eV (0.61 on average) were 25% off, and 100% had the right sign. So rev-vdW-DF2 missed our pass mark (0.2 eV and 25%, with differences under 50% off and 85% right in sign). Trends between faces are barely tested. No measured case had a halogen, a precursor or a large ligand, or was on Mo or a compound."], "this_network": {"fragments": 99, "steps": {"with a saddle": 128, "with no saddle on their lowest proposed path": 3, "with an estimated top": 1, "dropped, since a fragment of theirs falls apart by itself": 3, "left out for want of a value": 1}, "layers": 17, "left_out": ["SiI* + H* → HI* + Si*"]}, "how_steps_are_given": "All are for the bare face, and count from reactants that lie apart, so crowding changes them. A rate is the constant times each reactant's coverage, and a landing's is for one site at its dose's pressure. The bonds and the prefactor are rev-vdW-DF2's, and the prefactor goes with the electronic barrier at 300 °C. The lists of fastest steps rank only scissions, chosen transfers and desorption, and not additions or most other reverse steps, which may be faster.", "cycle": {"simulation": "rev-vdW-DF2's at 425 °C", "outcome": "self-limited growth, off the film's composition, with solid Si3N4 favoured", "its last cycle's balance for each Ni atom, to two figures, without traces but with side reactions, which an endless supply of gas can make huge": "Ni(iPr-dad)2(g) + 700 SiH2I2(g) → 0.98 NiSi2(s) + 1.3 iPr-dad(g) + 0.12 CH3CH(CH3)NCHCHNC(CH2)CH3(g) + 0.27 CH3CCH(g) + 0.062 CH3CN(g) + 0.81 C2H4(g) + 700 SiI2(g) + 0.08 SiH3I(g) + 0.56 C2H2(g) + 1.1 HCN(g) + 700 H2(g) + 1.1 I2(g) + 1.3 HI(g) + 0.49 I(g)", "route": "One closed route along that cycle's net flows, for one unit of NiSi2. Others run beside it, so its net reaction needn't be the balance.", "net": {"reaction": "Ni(iPr-dad)2(g) + 2 SiH2I2(g) → NiSi2(s) + 2 iPr-dad(g) + 2 H2(g) + 2 I2(g)", "electronic energy, and free energy at 200, 300 and 400 °C with each gas at 1 bar, in eV": {"rev-vdW-DF2": [2.1, -0.04, -0.45, -0.86], "r²SCAN+rVV10": [2.49, 0.35, -0.06, -0.47], "optB88-vdW": [2.49, 0.35, -0.06, -0.47], "RPBE": [1.34, -0.8, -1.21, -1.62]}, "agreement": "The functionals agree on the sign at 300 °C, where they differ by up to 1.15 eV, or 258% of its mean size.", "by_other_methods": {"about": "Enthalpy at 298 K, partly from measurement. The gases and the solid's free atoms are in each method, in Gaussians, with rev-vdW-DF2's vibrations. The atoms condense by their elements' measured enthalpies of sublimation (CRC Handbook, 2000), and a compound forms from its elements in rev-vdW-DF2. It has no spin–orbit coupling, whose lowering of a heavy atom would put deposition further downhill. No rate or simulation uses it. Against the tabulated enthalpies of 12 reductions of gaseous halides and oxides by H₂, the mean absolute error was 0.46 eV (20% of the mean size) in ωB97M-V, 0.55 (23%) in ωB97M(2) and 0.35 (15%) in CCSD(T). So ωB97M-V missed our pass mark (0.5 eV and 15%). On the 26 reactions by which the slabs' methods were checked, the mean absolute error was 0.72 eV (21% of the mean size) in ωB97M-V, 0.85 (25%) in ωB97M(2) and 0.32 (9.4%) in CCSD(T). On the 3 that burn ligands, the mean absolute error was 1.68 eV (2.7% of the mean size) in ωB97M-V, 1.68 (2.7%) in ωB97M(2) and 0.32 (2.1%) in CCSD(T) (on the 1 that gave a value). No scored case had Rh or Ir. The double hybrid ωB97M(2) can break down on Ni and Co complexes: it gives 4.0 eV for Ni(CO)4 → Ni + 4 CO, over twice CCSD(T)'s 1.9. No scored case had Co.", "enthalpy_at_25_°C_eV": {"ωB97M-V": 1.71, "ωB97M(2)": 2.12}}}, "doses": [{"dose": "Ni(iPr-dad)2", "sum": "Ni(iPr-dad)2(g) + 2 Si* → NiSi2(s) + 2 iPr-dad(g)", "steps": [{"step": "Ni(iPr-dad)2(g) → Ni(iPr-dad)2*", "rev-vdW-DF2": [-3.34, 0.0, 3.6, 3.6, 3.6], "r²SCAN+rVV10": [-3.89, 0.0, 3.6, 3.6, 3.6], "optB88-vdW": [-3.4, 0.0, 3.6, 3.6, 3.6], "RPBE": [0.0, 3.6, 3.6, 2.6]}, {"step": "Ni(iPr-dad)2* → Ni(iPr-dad)* + iPr-dad*", "rev-vdW-DF2": [-2.6, 0.67, 6.8, 8.0, 8.8], "r²SCAN+rVV10": [-2.85, 0.71, 6.4, 7.7, 8.5], "optB88-vdW": [-2.43, 0.75, 6.0, 7.3, 8.3], "RPBE": [6.9, 8.1, 8.9], "bonds_at_the_saddle": "Ni–N 2.04 Å", "log10_prefactor": 13.9}, {"step": "Ni(iPr-dad)* → Ni* + iPr-dad*", "rev-vdW-DF2": [-0.2, 0.43, 8.2, 9.0, 9.5], "r²SCAN+rVV10": [-0.27, 0.56, 6.8, 7.8, 8.5], "optB88-vdW": [-0.25, 0.37, 8.8, 9.4, 9.9], "RPBE": [7.0, 8.0, 8.7], "bonds_at_the_saddle": "Ni–N 3.15 Å", "log10_prefactor": 12.7}, {"step": "iPr-dad* → iPr-dad(g)", "times": "2", "rev-vdW-DF2": [3.28, 3.28, -14.2, -8.3, -4.1], "r²SCAN+rVV10": [3.74, 3.74, -19.2, -12.4, -7.6], "optB88-vdW": [3.33, 3.33, -14.7, -8.7, -4.5], "RPBE": [1.27, 1.27, 7.2, 9.4, 10.9], "log10_prefactor": 20.5}, {"step": "Ni* → Ni(s)", "reaction_energy_eV": {"rev-vdW-DF2": 0.43, "r²SCAN+rVV10": 0.46, "optB88-vdW": 0.39, "RPBE": 0.47}}, {"step": "1/2 Ni(s) + Si* → 1/2 NiSi2(s)", "times": "2", "reaction_energy_eV": {"rev-vdW-DF2": -0.22, "r²SCAN+rVV10": -0.22, "optB88-vdW": -0.22, "RPBE": -0.21}}]}, {"dose": "SiH2I2", "sum": "2 SiH2I2(g) → 2 H2(g) + 2 I2(g) + 2 Si*", "steps": [{"step": "SiH2I2(g) → SiH2I2*", "times": "2", "rev-vdW-DF2": [-2.01, 0.0, 4.7, 4.6, 4.6], "r²SCAN+rVV10": [-2.27, 0.0, 4.7, 4.6, 4.6], "optB88-vdW": [-2.01, 0.0, 4.7, 4.6, 4.6], "RPBE": [-0.78, 0.0, 4.7, 4.6, 4.6]}, {"step": "SiH2I2* → SiH2I* + I*", "times": "2", "rev-vdW-DF2": [-0.07, 0.09, 11.4, 11.6, 11.7], "r²SCAN+rVV10": [-0.08, 0.09, 11.5, 11.6, 11.7], "optB88-vdW": [-0.06, 0.08, 11.6, 11.7, 11.8], "RPBE": [-0.1, 0.05, 11.9, 11.9, 12.0], "bonds_at_the_saddle": "Si–I 4.25 Å", "log10_prefactor": 12.4}, {"step": "SiH2I* → SiHI* + H*", "times": "2", "rev-vdW-DF2": [-0.69, 0.34, 9.8, 10.3, 10.7], "r²SCAN+rVV10": [-0.87, 0.28, 10.4, 10.8, 11.1], "optB88-vdW": [-0.63, 0.45, 8.5, 9.3, 9.8], "RPBE": [-0.63, 0.37, 9.3, 9.9, 10.4], "bonds_at_the_saddle": "Si–H 2.13 Å", "log10_prefactor": 13.2}, {"step": "SiHI* → SiI* + H*", "times": "2", "rev-vdW-DF2": [-0.27, 0.4, 9.4, 10.1, 10.6], "r²SCAN+rVV10": [-0.28, 0.52, 8.2, 9.1, 9.7], "optB88-vdW": [-0.24, 0.47, 8.7, 9.5, 10.1], "RPBE": [-0.45, 11.2, 11.6, 11.9], "bonds_at_the_saddle": "Si–H 2.44 Å", "log10_prefactor": 13.6}, {"step": "SiI* → Si* + I*", "times": "2", "rev-vdW-DF2": [-0.17, 0.3, 9.3, 9.8, 10.2], "r²SCAN+rVV10": [-0.25, 0.36, 8.6, 9.3, 9.8], "optB88-vdW": [-0.09, 0.32, 9.1, 9.7, 10.1], "RPBE": [0.11, 0.42, 8.0, 8.8, 9.4], "bonds_at_the_saddle": "Si–I 2.59 Å", "log10_prefactor": 12.5}, {"step": "2 H* → H2*", "times": "2", "rev-vdW-DF2": [0.8, 1.15, 1.7, 3.8, 5.2], "r²SCAN+rVV10": [1.01, 1.35, -0.4, 2.0, 3.7], "optB88-vdW": [0.84, 1.24, 0.8, 3.0, 4.6], "RPBE": [0.77, 1.17, 1.5, 3.6, 5.1], "bonds_at_the_saddle": "H–H 1.38 Å", "log10_prefactor": 13.9}, {"step": "H2* → H2(g)", "times": "2", "rev-vdW-DF2": [0.1, 0.1, 13.0, 13.1, 13.1], "r²SCAN+rVV10": [0.2, 0.2, 13.0, 13.1, 13.1], "optB88-vdW": [0.05, 0.05, 13.0, 13.1, 13.1], "RPBE": [-0.11, 0.0, 13.0, 13.1, 13.1], "log10_prefactor": 13.9}, {"step": "2 I* → I2(g)", "times": "2", "note": "No minimum was found for I2*, whose pieces stand for it.", "rev-vdW-DF2": [3.16, 3.16, -17.7, -12.0, -8.0], "r²SCAN+rVV10": [3.54, 3.54, -21.7, -15.3, -10.8], "optB88-vdW": [3.11, 3.11, -17.2, -11.6, -7.7], "RPBE": [2.22, 2.22, -7.7, -3.7, -1.0], "log10_prefactor": 15.8}]}]}, "competing_reactions": {"fastest_steps_of_each_reactant_and_ligand": {"Ni(iPr-dad)2*": [{"step": "Ni(iPr-dad)2* → Ni(iPr-dad)* + iPr-dad*", "values": "as above"}, {"step": "Ni(iPr-dad)2* → Ni(CH3CH(CH3)NCHCHNC(CH3)CH3)(iPr-dad)* + H*", "rev-vdW-DF2": [-0.85, 1.14, 2.6, 4.5, 5.8], "r²SCAN+rVV10": [-1.06, 1.15, 2.4, 4.3, 5.7], "optB88-vdW": [-0.79, 1.1, 3.0, 4.8, 6.1], "RPBE": [0.8, -1.3, 1.2, 3.0], "bonds_at_the_saddle": "C–H 1.89 Å", "log10_prefactor": 14.5}, {"step": "Ni(iPr-dad)2* → Ni(iPr-dad)2(g)", "rev-vdW-DF2": [3.34, 3.34, -14.0, -7.9, -3.7], "r²SCAN+rVV10": [3.89, 3.89, -19.9, -12.8, -7.8], "optB88-vdW": [3.4, 3.4, -14.7, -8.5, -4.1], "RPBE": [11.3, 13.0, 13.1], "log10_prefactor": 21.4}], "SiH2I2*": [{"step": "SiH2I2* → SiH2I* + I*", "values": "as above"}, {"step": "SiH2I2* → SiHI2* + H*", "rev-vdW-DF2": [0.01, 0.77, 5.3, 6.6, 7.5], "r²SCAN+rVV10": [0.06, 0.88, 4.1, 5.6, 6.7], "optB88-vdW": [0.07, 0.89, 4.1, 5.6, 6.6], "RPBE": [0.13, 0.64, 6.7, 7.7, 8.5], "bonds_at_the_saddle": "Si–H 2.09 Å", "log10_prefactor": 13.4}, {"step": "SiH2I2* → SiH2I2(g)", "rev-vdW-DF2": [2.01, 2.01, -3.9, -0.4, 2.1], "r²SCAN+rVV10": [2.27, 2.27, -6.7, -2.6, 0.2], "optB88-vdW": [2.01, 2.01, -3.9, -0.3, 2.2], "RPBE": [0.78, 0.78, 9.2, 10.5, 11.3], "log10_prefactor": 17.3}], "iPr-dad*": [{"step": "iPr-dad* → CH3CH(CH3)NCHCH* + CH3CH(CH3)N*", "rev-vdW-DF2": [-0.95, 0.64, 6.8, 7.9, 8.7], "r²SCAN+rVV10": [-1.15, 0.69, 6.3, 7.5, 8.3], "optB88-vdW": [-0.99, 0.59, 7.4, 8.4, 9.1], "RPBE": [-0.94, 0.59, 7.3, 8.4, 9.1], "bonds_at_the_saddle": "N–C 2.09 Å", "log10_prefactor": 13.6}, {"step": "iPr-dad* → CH3CH(CH3)NCHCHNC(CH3)CH3* + H*", "rev-vdW-DF2": [-0.18, 0.81, 5.9, 7.1, 7.9], "r²SCAN+rVV10": [-0.34, 0.82, 5.8, 7.0, 7.8], "optB88-vdW": [-0.14, 0.89, 5.0, 6.3, 7.3], "RPBE": [0.3, 0.98, 4.0, 5.5, 6.6], "bonds_at_the_saddle": "C–H 1.68 Å", "log10_prefactor": 14.2}, {"step": "iPr-dad* → iPr-dad(g)", "values": "as above"}]}, "the_precursor_alone": {"gases_given_off_less_taken_up_per_nm2": {"H2(g)": 5.2, "C2H4(g)": 1.7, "Ni(iPr-dad)2(g)": -0.97, "CH3CCH(g)": 0.74, "CH3CN(g)": 0.41, "C2H2(g)": 0.3, "CH3CH(CH3)NCHCHNC(CH2)CH3(g)": 0.07}, "left_on_each_nm2": {"N*": 3.3, "Si*": 3.1, "CH2CCH*": 2.6, "Ni*": 0.41}, "one_of_its_routes": "NiSi(s) + Ni(iPr-dad)2(g) → Ni2Si(s) + 2 C2H4(g) + 4 CH2CCH* + 6 H2(g) + 4 N*", "steps": [{"step": "Ni(iPr-dad)2(g) → Ni(iPr-dad)2*", "values": "as above"}, {"step": "Ni(iPr-dad)2* → Ni(iPr-dad)* + iPr-dad*", "values": "as above"}, {"step": "Ni(iPr-dad)* → Ni* + iPr-dad*", "values": "as above"}, {"step": "iPr-dad* → CH3CH(CH3)NCHCH* + CH3CH(CH3)N*", "times": "2", "values": "as above"}, {"step": "CH3CH(CH3)NCHCH* → CH3CH(CH2)NCHCH* + H*", "times": "2", "rev-vdW-DF2": [-0.49, 1.0, 2.9, 4.5, 5.6], "r²SCAN+rVV10": [-0.74, 1.0, 2.9, 4.5, 5.6], "optB88-vdW": [-0.45, 1.09, 1.9, 3.6, 4.9], "RPBE": [1.23, 0.4, 2.4, 3.9], "bonds_at_the_saddle": "C–H 1.55 Å", "log10_prefactor": 13.3}, {"step": "CH3CH(CH2)NCHCH* → CH3C(CH2)NCHCH* + H*", "times": "2", "rev-vdW-DF2": [0.22, 0.86, 5.3, 6.7, 7.6], "r²SCAN+rVV10": [0.21, 0.93, 4.5, 6.0, 7.1], "optB88-vdW": [0.19, 0.87, 5.2, 6.6, 7.6], "RPBE": [0.25, 4.2, 5.8, 6.9], "bonds_at_the_saddle": "C–H 1.75 Å", "log10_prefactor": 14.2}, {"step": "CH3C(CH2)NCHCH* → CH2C(CH2)NCHCH* + H*", "times": "2", "rev-vdW-DF2": [-0.12, 0.75, 5.9, 7.0, 7.8], "r²SCAN+rVV10": [-0.3, 0.77, 5.7, 6.9, 7.7], "optB88-vdW": [-0.07, 0.8, 5.4, 6.6, 7.5], "RPBE": [0.11, 0.97, 3.6, 5.1, 6.2], "bonds_at_the_saddle": "C–H 1.64 Å", "log10_prefactor": 13.6}, {"step": "CH2C(CH2)NCHCH* → CH2C(CH2)N* + C2H2*", "times": "2", "rev-vdW-DF2": [-0.18, 0.8, 4.7, 6.0, 7.0], "r²SCAN+rVV10": [-0.22, 0.81, 4.5, 5.9, 6.9], "optB88-vdW": [-0.2, 0.77, 4.9, 6.3, 7.2], "RPBE": [0.85, 4.1, 5.5, 6.6], "bonds_at_the_saddle": "C–N 2.08 Å", "log10_prefactor": 13.0}, {"step": "CH3CH(CH3)N* → CH3C(CH3)N* + H*", "times": "2", "rev-vdW-DF2": [0.19, 1.03, 3.7, 5.3, 6.4], "r²SCAN+rVV10": [0.14, 1.08, 3.0, 4.8, 6.0], "optB88-vdW": [0.19, 1.03, 3.6, 5.2, 6.4], "RPBE": [0.1, 1.08, 3.0, 4.8, 6.0], "bonds_at_the_saddle": "C–H 1.61 Å", "log10_prefactor": 14.3}, {"step": "CH3C(CH3)N* → CH3C(CH2)N* + H*", "times": "2", "rev-vdW-DF2": [-0.14, 0.78, 5.1, 6.3, 7.1], "r²SCAN+rVV10": [-0.32, 0.79, 5.1, 6.2, 7.1], "optB88-vdW": [-0.12, 0.79, 5.0, 6.2, 7.0], "RPBE": [0.2, 0.99, 3.0, 4.5, 5.6], "bonds_at_the_saddle": "C–H 1.58 Å", "log10_prefactor": 13.2}, {"step": "CH3C(CH2)N* → CH2C(CH2)N* + H*", "times": "2", "rev-vdW-DF2": [-0.12, 0.67, 6.5, 7.5, 8.2], "r²SCAN+rVV10": [-0.26, 0.65, 6.7, 7.7, 8.4], "optB88-vdW": [-0.09, 0.77, 5.4, 6.6, 7.5], "RPBE": [0.02, 0.8, 5.1, 6.4, 7.2], "bonds_at_the_saddle": "C–H 1.57 Å", "log10_prefactor": 13.4}, {"step": "CH2C(CH2)N* → CH2C(CH)N* + H*", "times": "4", "rev-vdW-DF2": [0.55, 1.2, 1.7, 3.7, 5.1], "r²SCAN+rVV10": [0.51, 1.24, 1.2, 3.2, 4.7], "optB88-vdW": [0.56, 1.25, 1.1, 3.2, 4.6], "RPBE": [1.31, 0.4, 2.6, 4.2], "bonds_at_the_saddle": "C–H 2.02 Å", "log10_prefactor": 14.2}, {"step": "CH2C(CH)N* → CH2CCH* + N*", "times": "4", "rev-vdW-DF2": [-0.86, 1.38, -0.6, 1.9, 3.7], "r²SCAN+rVV10": [-1.09, 1.48, -1.6, 1.1, 3.0], "optB88-vdW": [-0.89, 1.34, -0.1, 2.3, 4.0], "RPBE": [-0.83, 1.33, 0.0, 2.4, 4.1], "bonds_at_the_saddle": "C–N 2.19 Å", "log10_prefactor": 14.1}, {"step": "C2H2* + H* → CH2CH*", "times": "2", "rev-vdW-DF2": [0.05, 0.82, 4.9, 6.3, 7.3], "r²SCAN+rVV10": [0.13, 0.94, 3.6, 5.2, 6.4], "optB88-vdW": [0.07, 0.84, 4.6, 6.1, 7.1], "RPBE": [0.04, 0.83, 4.7, 6.2, 7.2], "bonds_at_the_saddle": "C–H 1.55 Å", "log10_prefactor": 13.5}, {"step": "CH2CH* + H* → C2H4*", "times": "2", "rev-vdW-DF2": [-0.5, 0.58, 6.6, 7.7, 8.4], "r²SCAN+rVV10": [-0.42, 0.7, 5.3, 6.6, 7.5], "optB88-vdW": [-0.53, 0.61, 6.2, 7.4, 8.2], "RPBE": [-0.61, 0.57, 6.7, 7.8, 8.5], "bonds_at_the_saddle": "C–H 1.78 Å", "log10_prefactor": 12.8}, {"step": "C2H4* → C2H4(g)", "times": "2", "rev-vdW-DF2": [1.96, 1.96, -2.9, 0.6, 3.0], "r²SCAN+rVV10": [2.32, 2.32, -6.8, -2.6, 0.3], "optB88-vdW": [1.93, 1.93, -2.6, 0.9, 3.3], "RPBE": [1.27, 1.27, 4.5, 6.7, 8.2], "log10_prefactor": 17.8}, {"step": "2 H* → H2*", "times": "6", "values": "as above"}, {"step": "H2* → H2(g)", "times": "6", "values": "as above"}, {"step": "Ni* → Ni(s)", "values": "as above"}, {"step": "2 NiSi(s) → Ni2Si(s) + Si*", "reaction_energy_eV": {"rev-vdW-DF2": 0.1, "r²SCAN+rVV10": 0.01, "optB88-vdW": 0.14, "RPBE": 0.05}}, {"step": "Ni(s) + Si* → NiSi(s)", "reaction_energy_eV": {"rev-vdW-DF2": -0.71, "r²SCAN+rVV10": -0.65, "optB88-vdW": -0.7, "RPBE": -0.67}}]}, "by_thermodynamics": {"about": "Each reactant's most favourable overall reaction by itself or with the film, whatever its rate, among the calculated solids and this network's gases, by rev-vdW-DF2's free energy at 300 °C.", "Ni(iPr-dad)2": {"reaction": "39 NiSi(s) + Ni(iPr-dad)2(g) → 20 Ni2Si(s) + Si3N4(s) + 16 SiC(s) + 16 H2(g)", "electronic energy, and free energy at 200, 300 and 400 °C with each gas at 1 bar, in eV": {"rev-vdW-DF2": [-6.85, -18.07, -19.72, -21.34], "r²SCAN+rVV10": [-9.27, -20.49, -22.14, -23.76], "optB88-vdW": [-8.48, -19.7, -21.35, -22.97], "RPBE": [-2.16, -13.39, -15.03, -16.65]}, "agreement": "The functionals agree on the sign at 300 °C, where they differ by up to 7.11 eV, or 36% of its mean size."}, "SiH2I2": {"reaction": "1/2 NiSi(s) + SiH2I2(g) → 1/2 NiSi2(s) + 1/2 SiI4(g) + H2(g)", "electronic energy, and free energy at 200, 300 and 400 °C with each gas at 1 bar, in eV": {"rev-vdW-DF2": [-0.11, -0.29, -0.32, -0.36], "r²SCAN+rVV10": [-0.12, -0.3, -0.33, -0.36], "optB88-vdW": [-0.04, -0.22, -0.26, -0.29], "RPBE": [0.05, -0.13, -0.16, -0.19]}, "agreement": "The functionals agree on the sign at 300 °C, where they differ by up to 0.17 eV, or 64% of its mean size."}}, "decomposition_in_the_gas": {"method": "Single points in Gaussian bases in our DFT code, on PBE0-D3(BJ) structures, for the single steps that a search with the learned potential OrbMol-v2 found likeliest. Saddles have transition-state theory's rates, and bonds that break without one a ceiling, from rejoining at every collision. The rates are for 10 Pa of the vapour in 100 Pa of N2, and are forward ones alone, so less is lost where the products rejoin. Surfaces, chains and routes of several steps aren't counted, and can be far faster. Against 5 measured rates of silanes' and aluminium alkyls' eliminations at high pressure, the rates were off by a mean factor of 18.1 in ωB97M-V, 19.8 in PBE0-D3(BJ) and 86.0 in r²SCAN-D4. As free-energy barriers, in ωB97M-V, 8 differences between them of over 0.2 eV (0.68 on average) were 29% off, and 100% had the right sign. So ωB97M-V missed our pass mark (tenfold, with differences under 50% off and 85% right in sign). No transition metal's rate was checked, nor the slowing at low pressure. These rates aren't in the simulation.", "Ni(iPr-dad)2": {"fastest_at_400_°C": "Ni(iPr-dad)2 → Ni(iPr-dad) + iPr-dad", "doubts": ["Some of these results are doubtful; see the notes after them."], "log10 of a ceiling on the calculated channels' forward rate per second at 200, 300 and 400 °C": {"ωB97M-V": [-4.8, -0.2, 3.0], "PBE0-D3(BJ)": [-4.6, -0.4, 2.6], "r²SCAN-D4": [-3.1, 0.8, 3.5], "ωB97M(2)": [-3.0, 1.3, 4.3]}, "notes_on_the_results": {"doubts": ["The fastest channel, Ni(iPr-dad)2 → Ni(iPr-dad) + iPr-dad, needs a change of spin, so its real rate may be lower by many powers of ten."]}}, "SiH2I2": {"fastest_at_400_°C": "SiH2I2 → SiHI + HI", "log10 of the calculated channels' forward rate per second at 200, 300 and 400 °C": {"ωB97M-V": [-13.2, -8.7, -5.7], "PBE0-D3(BJ)": [-14.2, -9.5, -6.2], "r²SCAN-D4": [-14.1, -9.3, -6.1], "ωB97M(2)": [-13.8, -9.3, -6.1], "CCSD(T)": [-13.5, -9.0, -5.8]}}}}, "simulated_growth": {"about": "Simulated every 25 °C. Growth is the metal's atoms a nm² in the last cycle, and counts from 0.15. It's unlimited, as in chemical vapour deposition, if it's over 30 or if a dose of the precursor by itself still deposits over a quarter as much after 200 to 1,900 s of it, on the shared steps, which lack any traps or routes that this cycle's add. That deposit may then still be changing, by tenfold or more. What one reactant deposits otherwise is named at about that share, and etching is a net loss of the metal. Such rates assume an endless supply of gas. Self-limited growth needn't be saturated, since the cycle may clear the residues that stop a reactant by itself. A window is where growth is self-limited, the metal's share of the deposit is within 9 at.% of the film's, the precursor doesn't go on depositing with its residues, and no foreign solid is named. One is named only if it's favoured at the end of every dose (in unlimited growth, of the precursor's), among the elements and the incomplete set of compounds, nearly all binary, that were calculated. The face also has to hold over one atom a nm² of each of its foreign elements, even if only in whole ligands, so a solid may be favoured within a window too. Of several, the one that gains most for each of its atoms is named, though another may be more stable. All four functionals put every checked deposition from a halide, a carbonyl or RuO4 too far uphill, by about half of its enthalpy's mean size, so a lack of growth, or etching, may be false even where they agree.", "doubt": "At 425 to 450 °C in RPBE the deposit's ratio of Si to Ni is over an eighth off 1, so some or all of it is another silicide or the metal, though it counts as NiSi. Any metal from the precursor by itself grows at this compound face's rates, though it would soon cover the face, so such growth may be false. The precursor's carbon has no sink in the model's main runs, so any that stays shuts the face, and limits the growth by assumption. A lack of deposition by the precursor alone, or a window's upper end, is therefore no sign that it's stable. In the other limit, if its carbon can also become graphite with no barrier, which may be too easy, the precursor alone first goes on depositing at 625 °C in rev-vdW-DF2. Only bare C atoms and chains become graphite, so any other fragments can jam the face, and delay that by over 100 K. Only thresholds tell the two apart, so it may still rise in step with the dose. Near or below the simulated amounts of N*, DFT's layers rebuild the face or react, so their saturation is unsure, and a real face may go on reacting.", "rev-vdW-DF2": {"outcomes": {"50 to 125 °C": "no growth of NiSi, with solid Si3N4 favoured", "150 to 200 °C": "no growth of NiSi, with solid C favoured", "225 to 400 °C": "no growth of NiSi, with solid Si3N4 favoured", "425 to 450 °C": "self-limited growth, off the film's composition, with solid Si3N4 favoured", "475 to 650 °C": "unlimited growth, off the film's composition, with solid Si3N4 favoured"}, "°C": [100, 150, 200, 250, 300, 350], "Ni in a cycle": [0, 0, 0.0066, 0.012, 0.015, 0.018, 0.067], "Si in a cycle": [0, 0.0096, 0.013, 0.024, 0.03, 0.035, 0.13], "Ni from the precursor alone, with no sink for its carbon": [0, 0, 0, 0, 0, 0, 0.014], "Ni from the precursor alone, if its residues can form solids, and its carbon graphite, with no barrier": [0, 0, 0, 0, 0, 0, 0], "C left in broken ligands by its first dose": [12, 13, 12, 12, 8.2, 7.7, 7.7], "at_400_°C_where_the_cycles_give_no_growth": {"left_on_each_nm2": {"Si*": 13, "N*": 6.9, "SiI*": 0.6}, "most_limiting_step": "CH* + N* → HCN*, in the dose and purge of SiH2I2. Its barrier on the bare face is 1.83 eV. Made ten times faster both ways, it raises the growth a few cycles later from 0.067 to 0.2, the most of 39 tried that pile up no residue. Over the last 20 of 200 more cycles the mean growth is 0.27 with that haste, and 0.067 without."}}, "r²SCAN+rVV10": {"outcomes": {"50 to 150 °C": "no growth of NiSi, with solid Si3N4 favoured", "175 to 225 °C": "no growth of NiSi, with solid C favoured", "250 to 475 °C": "no growth of NiSi, with solid Si3N4 favoured", "500 to 525 °C": "self-limited growth, off the film's composition, with solid Si3N4 favoured", "550 °C": "unlimited growth, off the film's composition, with solid C favoured", "575 to 625 °C": "unlimited growth, off the film's composition, with solid Si3N4 favoured", "650 °C": "unlimited growth, off the film's composition, with solid C favoured"}, "°C": [100, 150, 200, 250, 300, 350], "Ni in a cycle": [0, 0, 0, 0.0061, 0, 0.0075, 0.016], "Si in a cycle": [0, 0.044, 0, 0.012, 0.0073, 0.015, 0.031], "Ni from the precursor alone, with no sink for its carbon": [0, 0, 0, 0, 0, 0, 0], "Ni from the precursor alone, if its residues can form solids, and its carbon graphite, with no barrier": [0, 0, 0, 0, 0, 0, 0], "still_changing_in_the_last_cycle": "450 °C", "C left in broken ligands by its first dose": [16, 14, 14, 13, 11, 8.7, 8.5], "at_400_°C_where_the_cycles_give_no_growth": {"left_on_each_nm2": {"Si*": 12, "N*": 5.6, "CH2CCH*": 0.97, "SiI*": 0.81}, "most_limiting_step": "Ni(iPr-dad)2* → Ni(iPr-dad)* + iPr-dad*, in the dose and purge of Ni(iPr-dad)2. Its barrier on the bare face is 0.71 eV. Made ten times faster both ways, it raises the growth a few cycles later from 0.015 to 0.063, the most of 33 tried that pile up no residue. Over the last 20 of 200 more cycles the mean growth is 0.042 with that haste, and 0.012 without."}}, "optB88-vdW": {"outcomes": {"50 to 575 °C": "no growth of NiSi, with solid Si3N4 favoured", "600 to 650 °C": "unlimited growth, off the film's composition, with solid Si3N4 favoured"}, "°C": [100, 150, 200, 250, 300, 350], "Ni in a cycle": [0, 0, 0, 0, 0, 0.0078, 0.005], "Si in a cycle": [0, 0, 0, 0.0068, 0.016, 0.01], "Ni from the precursor alone, with no sink for its carbon": [0, 0, 0, 0, 0.0084, 0, 0], "Ni from the precursor alone, if its residues can form solids, and its carbon graphite, with no barrier": [0, 0, 0, 0, 0.0088, 0, 0], "still_changing_in_the_last_cycle": "225 °C", "C left in broken ligands by its first dose": [14, 12, 12, 12, 7.1, 6.4, 2.9], "at_400_°C_where_the_cycles_give_no_growth": {"left_on_each_nm2": {"Si*": 14}, "most_limiting_step": "Ni(iPr-dad)2* → Ni(iPr-dad)* + iPr-dad*, in the dose and purge of Ni(iPr-dad)2. Its barrier on the bare face is 0.75 eV. Made ten times faster both ways, it raises the growth a few cycles later from 0.0049 to 0.021, the most of 37 tried that pile up no residue. Over the last 20 of 200 more cycles the mean growth is 0.032 with that haste, and 0.0043 without."}}, "RPBE": {"outcomes": {"50 to 75 °C": "no growth of NiSi", "100 to 175 °C": "no growth of NiSi, with solid C favoured", "200 °C": "unlimited growth, with solid C favoured; the precursor by itself deposits more if its residues can form Ni3C (which is unstable to its elements at 300 °C, and so stands for an impure film)", "225 °C": "self-limited growth", "250 to 300 °C": "self-limited growth, with solid Si3N4 favoured", "325 to 400 °C": "self-limited growth", "425 to 450 °C": "unlimited growth", "475 to 650 °C": "unlimited growth, off the film's composition"}, "°C": [100, 150, 200, 250, 300, 350], "Ni in a cycle": [0], "Si in a cycle": [0, 0.019], "Ni from the precursor alone, with no sink for its carbon": [0.0051, 0.0086], "the same if its residues can form solids": [0.0051, 0.0086], "Ni from the precursor alone, if its residues can form solids, and its carbon graphite, with no barrier": [0.0051, 0.01], "still_changing_in_the_last_cycle": "225 to 275 °C", "at_175_°C_where_the_cycles_give_no_growth": {"most_limiting_step": "iPr-dad* → iPr-dad(g), in the dose and purge of Ni(iPr-dad)2. Its barrier on the bare face is 1.27 eV. Made ten times faster both ways, it raises the growth a few cycles later from 0.11 to 0.31, the most of 23 tried that pile up no residue. Over the last 20 of 200 more cycles the mean growth is 0.32 with that haste, and 0.11 without."}}, "rev-vdW-DF2, if every adsorbate crowds every other": {"50 to 75 °C": "no growth of NiSi", "100 to 225 °C": "no growth of NiSi, with solid Si3N4 favoured", "250 to 325 °C": "no growth of NiSi", "350 to 475 °C": "self-limited growth, off the film's composition", "500 to 650 °C": "no growth of NiSi"}, "rev-vdW-DF2, if a metal atom can join or leave the film with one halogen, as at a kink": {"50 to 125 °C": "no growth of NiSi, with solid Si3N4 favoured", "150 to 200 °C": "no growth of NiSi, with solid C favoured", "225 to 400 °C": "no growth of NiSi, with solid Si3N4 favoured", "425 to 450 °C": "self-limited growth, off the film's composition, with solid Si3N4 favoured", "475 to 650 °C": "unlimited growth, off the film's composition, with solid Si3N4 favoured"}}, "one_simulated_cycle": {"about": "Cycle 81 of rev-vdW-DF2's simulation at 425 °C, on each nm². Only the largest amounts are given.", "doses": [{"dose": "Ni(iPr-dad)2", "gases_given_off_less_taken_up": {"H2(g)": 0.49, "iPr-dad(g)": 0.27, "Ni(iPr-dad)2(g)": -0.21, "C2H2(g)": 0.11, "C2H4(g)": 0.059, "CH3CCH(g)": 0.056, "HCN(g)": 0.032}, "left_after_its_purge": {"Si*": 12, "N*": 6.7, "SiI*": 0.48, "CH2CCH*": 0.1, "C2*": 0.071}, "change_in_solids": {"NiSi(s)": 0.14, "NiSi2(s)": 0.064}}, {"dose": "SiH2I2", "gases_given_off_less_taken_up": {"SiH2I2(g)": -150, "H2(g)": 140, "SiI2(g)": 140, "HI(g)": 0.27, "HCN(g)": 0.2, "C2H4(g)": 0.11}, "left_after_its_purge": {"Si*": 13, "N*": 6.5, "SiI*": 0.51}, "change_in_solids": {"NiSi2(s)": 0.14, "NiSi(s)": -0.13}}]}, "simulated_window_up_to_400_°C": {"rev-vdW-DF2": "none", "r²SCAN+rVV10": "none", "optB88-vdW": "none", "rev-vdW-DF2, if every adsorbate crowds every other": "none", "rev-vdW-DF2, if a metal atom can join or leave the film with one halogen, as at a kink": "none", "self-limited growth, without the window's other conditions": {"rev-vdW-DF2": "none", "r²SCAN+rVV10": "none", "optB88-vdW": "none"}}}